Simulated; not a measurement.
{"formula": "Cs3MoF8", "space_group": "I-42m", "property": "relaxed structure and formation energy", "method": {"name": "r²SCAN+U (U = 2.7 eV on Mo)", "program": "dft", "known_error": "On oxides and halides with a U in our tests, it missed measured formation enthalpies by 0.03 eV per atom and volumes by 1% on average. Its competing phases and elements may have used any of our builds. Put on one zero, their energies agreed within 0.13 meV per atom in nine of ten, but about one magnetic run in fifty ended in another state."}, "notes": ["A learned potential took the relaxation's first steps, and DFT finished it. No distortion of lower symmetry was looked for, except any that an order of spins or orbitals brings, so the crystal may be unstable against one.", "The hull is built from a list of measured and predicted phases of these elements, in the same method. Most of those were relaxed by a learned potential and then loosely by DFT, which in a few left the potential's cell as it was.", "The energies of the metals with a U, and of O₂, F₂ and Cl₂, each have a shift that is fitted to measured formation enthalpies.", "In our tests on fluorides of Cr and Co, the method favoured the metal's higher valence by about 0.2 eV per metal atom, which bears on the energy above the hull.", "A label such as Cs1 counts that element's sites, in the structure's order.", "The formation energy is relative to bcc Cs, Mo's fitted energy and F₂'s fitted energy.", "The gap in r²SCAN+U may be too narrow, but a U on Mo or W can also open a gap in a crystal that is really a metal.", "r²SCAN+U can choose the wrong magnetic order, or give one to a crystal that really has none.", "A U can give moments to a compound with one d electron that really has none, as it does the metal SrVO₃, and VO₂, whose ions really pair."], "caution": "Some of these results are doubtful; see the notes after them.", "structure": {"cell": {"a": 7.113, "c": 9.076}, "sites": [["Cs", "2a", 0, 0, 0], ["Cs", "4d", 0, 0.5, 0.25], ["Mo", "2b", 0, 0, 0.5], ["F", "8i", 0.1159, 0.1159, 0.3223], ["F", "8i", 0.1919, 0.1919, 0.5654]], "relaxed_in": "r²SCAN+U (U = 2.7 eV on Mo)", "before_relaxation": {"source": "a calculated one from the Alexandria database", "space_group": "I-42m", "cell": {"a": 7.175, "c": 9.451}, "sites": [["Cs", "2a", 0, 0, 0], ["Cs", "4d", 0, 0.5, 0.25], ["Mo", "2b", 0, 0, 0.5], ["F", "8i", 0.1175, 0.1175, 0.3252], ["F", "8i", 0.1941, 0.1941, 0.5636]]}}, "values": {"formation_energy_eV_per_atom": -2.929, "energy_above_hull_meV_per_atom": 10, "band_gap_eV": 3.14, "gap_is_direct": false, "least_direct_gap_eV": 3.28, "density_g_per_cm3": 4.68, "volume_Å3_per_atom": 19.13, "magnetic_order": "ferromagnetic", "kind_of_order_is_decided_in_this_method": false, "net_moment_μB_per_formula_unit": 1.0, "dimensions_of_bonding": 3, "is_polar": false, "nearest_neighbours_Å": {"Mo–F": 1.99, "Cs–F": 2.93}, "neighbours": {"Cs1": "8 F (4 at 3.15 and 4 at 3.16 Å)", "Cs2": "8 F (4 at 2.93 and 4 at 3.08 Å) [4 more F at 3.86 Å]", "Mo": "8 F (4 at 1.99 and 4 at 2.02 Å) [MoF₈ triangular dodecahedron]", "F1": "1 Mo at 1.99 Å and 3 Cs (2 at 2.93 and 1 at 3.15 Å)", "F2": "1 Mo at 2.02 Å and 3 Cs (2 at 3.08 and 1 at 3.16 Å)"}, "lowest_mixture_of_other_formulas": [{"formula": "Cs2MoF7", "space_group": "C2/c", "share_of_atoms": 0.833, "formation_energy_eV_per_atom": -2.921, "structure_is_from": "Alexandria"}, {"formula": "CsF", "space_group": "Fm-3m", "share_of_atoms": 0.167, "formation_energy_eV_per_atom": -2.867, "structure_is_from": "the Materials Project"}], "energy_above_that_mixture_meV_per_atom": -17}, "notes_on_the_results": {"notes": ["The lowest orders that were compared lie within 1 meV per magnetic atom of each other, so in this method the crystal would order only below about 10 K, if at all, unless other pairs of spins couple more strongly.", "The crystal lies 10 meV per atom above another structure of this formula, one built by analogy with a form of K₃TaF₈, in space group Cmc2_1. That structure has a formation energy of −2.938 eV per atom and 20.0 Å³ per atom, and is listed with 24 atoms in its primitive cell. On its own mesh of k-points, that structure's gap is 1.7 eV in r²SCAN+U (a full calculation may find another magnetic order, and a gap that differs by about 1 eV).", "The relaxed crystal is itself among the listed phases, one from Alexandria.", "The magnetic order is undecided, since the lowest states are too close to rank with confidence.", "The gap depends on the order: in r²SCAN+U and on the same k-points, another state, with opposed spins and no net moment, has a gap that is 0.13 eV wider.", "Occupations of the d shells' natural orbitals, out of 1 for each spin, with U = 2.7 eV on Mo: Mo, majority 0.97, 0.31 × 3, 0.30 and minority 0.29 × 3, 0.27, 0.17.", "The electrons with a U may settle in several states, and this is the lowest that a search found in this cell.", "The band gap is indirect, from the zone-boundary point k = (0.5, 0.5, 0.5) to the zone-boundary point k = (0, 0, 1). Both edges of the gap belong to the majority spin. The least direct gap within one spin lies at the zone-boundary point k = (0, 0, 1). Here k is in the reciprocal axes of the conventional cell."]}, "run_times": {"relaxation_and_ground_state": ["The learned potential PET-MAD, first guess at the structure, which DFT may not use (12 atoms): 11 s on 4 vCPUs (AMD EPYC).", "r²SCAN+U single point, 11 runs: from 10 s (12 atoms, 75 k-points, light settings) to 97 s (24 atoms, 96 k-points, spin-polarised) on 4 vCPUs, summing to 5.8 min.", "r²SCAN+U single point (24 atoms, 32 k-points, spin-polarised, light settings): 15 s on 16 vCPUs (Intel Xeon).", "r²SCAN+U search for the lowest filling of the orbitals, 2 runs (12 atoms, 16 k-points, spin-polarised, light settings): 9 s each on 4 vCPUs (Intel Xeon 6975P-C).", "r²SCAN+U relaxation (12 atoms, 75 k-points, spin-polarised, 5 steps): 42 s on 4 vCPUs (Intel Xeon Platinum 8488C).", "r²SCAN+U single point with band energies, 2 runs (12 atoms, 192 k-points, spin-polarised): 33 s (bands at 13 k-points) and 44 s (bands at 35 k-points) on 4 vCPUs (Intel Xeon 6975P-C).", "Together these used 37 vCPU-minutes."]}}